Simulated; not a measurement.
{"formula": "Ag6ZnSb", "space_group": "P4/mmm", "property": "orbital make-up of the electronic states", "method": {"name": "r²SCAN, with Löwdin's projections of the states", "program": "our DFT code", "known_error": "In our tests on 61 crystals, our DFT code and VASP agreed within 0.05 eV on a centre and 1 point on a share nine times in ten, but another choice of orbitals often changes a share by 10 to 60% of itself, and typically moves a centre by 0.1 eV, or by 0.3 for an early metal's d and 0.7 for a metal's p."}, "notes": ["Our DFT code projects the states on free atoms' orbitals, made orthogonal by Löwdin's method, and our own script averages over energy, so counts and shares are approximate.", "A shell's centre is the mean energy of the middle 80% of its filled states, over all its element's atoms, and its marks are the means around their 10% and 90% points. Its count includes its share of the bonds, so a formally empty shell has one too.", "In our tests against measurement (in arXiv:1505.05245 and arXiv:2007.11150), r²SCAN put the d states of Zn and Cd 1.6 to 3.2 eV too high.", "Energies are from the Fermi level, and states are counted down to −12 eV, or −17 for Zn 3d, Sb 5s and Sb 5p. A shell may have gaps between its marks, so its centre is a mean and needn't be a level. Weight in a distant band can pull a mark far out, and the centre too.", "Densities of states are of both spins, and are converged to about 5%, except beside narrow peaks and in dips. Those at the Fermi level are averaged over about 0.1 eV, so beside a steep edge they take in its tail.", "These states are calculated without spin–orbit coupling, which would split Sb 5p."], "caution": "Some of these results are doubtful; see the notes after them.", "structure": {"cell": {"a": 5.859, "c": 4.184}, "sites": [["Ag", "2e", 0, 0.5, 0.5], ["Ag", "4j", 0.2397, 0.2397, 0], ["Zn", "1b", 0, 0, 0.5], ["Sb", "1d", 0.5, 0.5, 0.5]], "relaxed_in": "r²SCAN", "starting_structure": "a calculated one from the Alexandria database"}, "values": {"filled_shells": {"Ag 4d": {"electrons_per_atom": 9.9, "centre_eV": -4.97, "lower_mark_eV": -6.2, "upper_mark_eV": -3.7}, "Zn 3d": {"electrons_per_atom": 10.0, "centre_eV": -7.66, "lower_mark_eV": -7.7, "upper_mark_eV": -7.2}, "Sb 5s": {"electrons_per_atom": 1.8, "centre_eV": -9.48, "lower_mark_eV": -11.0, "upper_mark_eV": -2.5}, "Sb 5p": {"electrons_per_atom": 3.9, "centre_eV": -3.58, "lower_mark_eV": -6.6, "upper_mark_eV": -0.6}}, "states_at_the_fermi_level_per_eV_per_atom": 0.3, "mean_states_per_eV_per_atom_in_ranges_from_the_fermi_level": {"−1.5 to 0 eV": 0.3, "−0.3 to 0 eV": 0.36, "0 to 0.3 eV": 0.26, "0 to 1.5 eV": 0.25}, "shares_at_the_fermi_level_percent": {"Sb 5p": 27, "Ag 4d": 12, "Sb 5s": 2, "the rest": 59}, "states_at_the_fermi_level_per_eV_per_atom_of_its_element": {"Ag 4d": 0.049, "Zn 3d": 0.004, "Sb 5s": 0.058, "Sb 5p": 0.65}}, "ground_state": {"method": "r²SCAN", "program": "our DFT code", "energy_above_hull_meV_per_atom": 70, "magnetic_order": "none"}, "notes_on_the_results": {"notes": ["Within 1.5 eV of the Fermi level the density of states, per eV and atom and averaged over about 0.1 eV, is highest (0.37) at −0.25 eV. Within 1.5 eV of the Fermi level it is lowest (0.21) at −1.30 eV.", "The rest of the states lies in shells that aren't named, such as most elements' outer s, or in no orbital, as between the atoms. At the Fermi level it is so large that the named shells are a poor description. Most metals' empty p shells aren't projected on, so their neighbours' counts and shares take in part of that weight."]}, "run_times": {"this_property": ["Our DFT code, r²SCAN single point with density of states (8 atoms, 324 k-points, 1,936-point k-mesh for the density of states): 95 s on 4 vCPUs (Intel Xeon)."]}}